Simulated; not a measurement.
{"formula": "Ag2PbF4", "space_group": "I4_1/amd", "property": "spin–orbit splittings at the band edges", "method": {"name": "r²SCAN with spin–orbit coupling", "program": "dft", "known_error": "In our tests on 11 semiconductors with no atom heavier than tellurium, r²SCAN's split-off energies were typically 5% under the measured ones (in Carrier and Wei, arXiv:cond-mat/0403409), while its gaps are usually too narrow, and its spin splittings have had only one test against measurement (Sakano et al., arXiv:1205.3005)."}, "notes": ["The bands, and so the gap, were made self-consistent with spin–orbit coupling, with no atom moved.", "The crystal has an inversion, which with time reversal keeps every level twofold, so no band's spins are split.", "Coordinates of k are in the reciprocal axes of the conventional cell.", "The remaining notes are on the crystal's structure and ground state.", "r²SCAN puts Cu's and Ag's filled d levels too high, so such a compound's gap is typically 1 to 2 eV too narrow, and can close.", "With spin–orbit coupling a gap in r²SCAN is usually too narrow, so it needn't be nearer the real one than the gap without."], "structure": {"origin_choice": 2, "cell": {"a": 7.619, "c": 7.682}, "sites": [["Ag", "8c", 0, 0, 0], ["Pb", "4b", 0, 0.25, 0.375], ["F", "16h", 0, 0.0699, 0.6736]], "relaxed_in": "r²SCAN", "starting_structure": "a calculated one from the Alexandria database"}, "values": {"r²SCAN_gap_without_the_coupling_eV": 2.58, "r²SCAN_gap_with_the_coupling_eV": 2.47, "valence_top_at": "Γ", "conduction_bottom_at": "zone-boundary point k = (0.5, 0, 0.5)", "valence_spin_splitting_meV": 0, "valence_spin_splitting_coefficient_α_eV_Å": 0, "conduction_spin_splitting_meV": 0, "conduction_spin_splitting_coefficient_α_eV_Å": 0}, "ground_state": {"method": "r²SCAN", "program": "dft", "energy_above_hull_meV_per_atom": 32, "magnetic_order": "none"}, "notes_on_the_results": {"notes": ["Without the coupling, neither edge is a threefold level that lies clear of the other bands, so no split-off energy is given."]}, "run_times": {"this_property": ["r²SCAN+SOC single point with band energies (14 atoms, 45 k-points, with a search for the band edges over many further k-points): 25 s on 16 vCPUs (Intel Xeon)."]}}